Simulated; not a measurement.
{"formula": "Cs7Ca4(N3)15", "space_group": "P-1", "property": "Bader charges", "method": {"name": "r²SCAN, with Bader's analysis of the density", "program": "our DFT code", "known_error": "In our tests on over 100 crystals, our DFT code's and VASP's mean charges of an element differed by 0.01 e in the median, and by about 0.3 e at most, in perchlorates, where our DFT code's match a calculation with all the electrons."}, "notes": ["Sites are numbered by element in the order of the structure's list, and are given only where an element's atoms differ by 0.05 e or more.", "A Bader charge is not an oxidation state: in a salt it's usually smaller, and in an alloy it also counts how the atoms share the space.", "Our own script averages the atoms' charges, and gives any maximum of the density on a bond between two like atoms of a non-metal or metalloid to those atoms.", "The remaining notes are on the crystal's structure and ground state.", "r²SCAN makes azides too stable beside N₂. So an azide can seem stable though the real one would release energy by giving off N₂.", "The gap in r²SCAN is typically 20 to 30% too narrow, by our tests."], "structure": {"cell": {"a": 9.247, "b": 10.878, "c": 11.678, "alpha": 93.18, "beta": 107.72, "gamma": 113.31}, "sites": [["Cs", "1a", 0, 0, 0], ["Cs", "2i", 0.0707, 0.4703, 0.8147], ["Cs", "2i", 0.2326, 0.3727, 0.4833], ["Cs", "2i", 0.3502, 0.9566, 0.7749], ["Ca", "2i", 0.2577, 0.9611, 0.3819], ["Ca", "2i", 0.4315, 0.5414, 0.1472], ["N", "1b", 0, 0, 0.5], ["N", "2i", 0.0107, 0.7562, 0.8113], ["N", "2i", 0.0452, 0.1021, 0.7513], ["N", "2i", 0.0651, 0.3048, 0.1303], ["N", "2i", 0.128, 0.7506, 0.4512], ["N", "2i", 0.144, 0.0517, 0.5149], ["N", "2i", 0.1398, 0.3661, 0.0704], ["N", "2i", 0.152, 0.6879, 0.5287], ["N", "2i", 0.1629, 0.1997, 0.755], ["N", "2i", 0.1714, 0.6257, 0.6057], ["N", "2i", 0.2179, 0.8433, 0.1773], ["N", "2i", 0.2548, 0.7685, 0.1296], ["N", "2i", 0.2804, 0.298, 0.758], ["N", "2i", 0.2902, 0.6933, 0.0807], ["N", "2i", 0.3713, 0.1642, 0.3064], ["N", "2i", 0.4055, 0.1441, 0.0235], ["N", "2i", 0.413, 0.2797, 0.302], ["N", "2i", 0.4095, 0.6528, 0.3502], ["N", "2i", 0.4562, 0.262, 0.0348], ["N", "2i", 0.45, 0.7677, 0.3876], ["N", "2i", 0.4537, 0.3958, 0.2995], ["N", "2i", 0.4896, 0.8835, 0.4256], ["N", "2i", 0.491, 0.6177, 0.9556]], "relaxed_in": "r²SCAN", "starting_structure": "a measured one from the Crystallography Open Database"}, "values": {"mean_charges_e": {"Cs": 0.9, "Ca": 1.64, "N": -0.29}, "charges_of_unlike_sites_e": {"N1": -0.23, "N2": -0.25, "N3": -0.26, "N4": -0.27, "N5": -0.38, "N6": -0.31, "N7": -0.36, "N8": -0.26, "N9": -0.23, "N10": -0.23, "N11": -0.3, "N12": -0.25, "N13": -0.36, "N14": -0.31, "N15": -0.31, "N16": -0.21, "N17": -0.23, "N18": -0.26, "N19": -0.23, "N20": -0.22, "N21": -0.31, "N22": -0.37, "N23": -0.41}, "mean_basin_volumes_Å3": {"Cs": 37.1, "Ca": 12.4, "N": 15.3}}, "ground_state": {"method": "r²SCAN", "program": "our DFT code", "energy_above_hull_meV_per_atom": 39, "magnetic_order": "none"}, "run_times": {"this_property": ["Our DFT code, r²SCAN single point with Bader charges (56 atoms, 48 k-points): 64 s on 16 vCPUs (AMD EPYC)."]}}